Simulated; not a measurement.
{"formula": "CoPtRuO6", "space_group": "P-31c", "property": "magnetic moments under pressure", "method": {"name": "r²SCAN+U (U = 2.3 eV on Co), from cells of slightly less and more volume with the shape and atoms relaxed, at 0 K", "program": "dft", "known_error": "In our tests of r²SCAN on three strongly magnetic metals, the net moment's fall with pressure was within 12% of the measured one in two of them, but three times too small in YFe₂, and in 29 crystals whose d ln m/d ln V was 1 or more, another meta-GGA found no magnetic order in half, and typically differed by a factor of two in the rest."}, "notes": ["The values leave out spin–orbit coupling.", "The remaining notes are on the crystal's structure and ground state.", "The magnetic orders were compared without spin–orbit coupling, which is strong on Ru, and can change which is lowest.", "r²SCAN+U can choose the wrong magnetic order, or give one to a crystal that really has none."], "caution": "The crystal's structure or ground state is in some doubt; see the notes after the results.", "values": {"log_moment_slope_with_log_volume": 1.32, "hydrostatic_bulk_modulus_GPa": 139}, "structure": {"cell": {"a": 5.077, "c": 8.609}, "sites": [["Co", "2b", 0, 0, 0], ["Pt", "2c", "1/3", "2/3", 0.25], ["Ru", "2d", "2/3", "1/3", 0.25], ["O", "12i", 0.006, 0.3506, 0.6274]], "relaxed_in": "r²SCAN+U (U = 2.3 eV on Co)", "starting_structure": "a calculated one from the Alexandria database"}, "ground_state": {"method": "r²SCAN+U", "program": "dft", "energy_above_hull_meV_per_atom": 88, "magnetic_order": "ferrimagnetic", "kind_of_order_is_decided_in_this_method": false}, "notes_on_the_results": {"notes": ["With 2% less and more volume (steps of 0.02 in ln V), and the shape and atoms relaxed, in the same magnetic order, the pressure changes by +2.94 and −2.62 GPa, which is a bulk modulus of 139 GPa. Each 1% of volume changes a by 0.21% and c by 0.58%.", "The integral of the spin density's size, which is 0.64 μB per atom, changes by −2.50% when squeezed and by +2.79% when stretched, so d ln m/d ln V is 1.32. The net moment changes by −0.101 and +0.121 μB per formula unit.", "The remaining notes are on the crystal's structure and ground state.", "The magnetic order is undecided, since the lowest states are too close to rank with confidence.", "The crystal comes out as a metal with its U, which suits insulators: a U favours moments, and an order of charges or orbitals that would open a gap can be missed."]}, "run_times": {"this_property": ["r²SCAN+U relaxation in a fixed cell, 5 runs (18 atoms, 600 k-points, spin-polarised): from 17 s (1 step) to 38 s (3 steps) on 16 vCPUs (AMD EPYC), summing to 2.2 min."]}}